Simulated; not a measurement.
{"formula": "CaLa2Mg", "space_group": "P4/mmm", "property": "relaxed structure and formation energy", "method": {"name": "r²SCAN", "program": "dft", "known_error": "On alloys and other crystals with few anions or none in our tests, it missed measured formation enthalpies by 0.05 eV per atom and volumes by 1.5% on average. Its competing phases and elements may have used any of our builds. Put on one zero, their energies agreed within 0.13 meV per atom in nine of ten, but about one magnetic run in fifty ended in another state."}, "notes": ["The hull is built from a list of measured and predicted phases of these elements, in the same method. Most of those were relaxed by a learned potential and then loosely by DFT, which in a few left the potential's cell as it was.", "The states at the Fermi level are averaged over about 0.1 eV.", "The formation energy is relative to fcc Ca, double hcp La and hcp Mg.", "Our list of phases has no other structure of this formula, so none was compared."], "caution": "Some of these results are doubtful; see the notes after them.", "structure": {"cell": {"a": 4.047, "c": 8.833}, "sites": [["Ca", "1a", 0, 0, 0], ["La", "2h", 0.5, 0.5, 0.2889], ["Mg", "1b", 0, 0, 0.5]], "relaxed_in": "r²SCAN", "before_relaxation": {"source": "a calculated one from the Alexandria database", "space_group": "P4/mmm", "cell": {"a": 4.026, "c": 8.719}, "sites": [["Ca", "1a", 0, 0, 0], ["La", "2h", 0.5, 0.5, 0.2864], ["Mg", "1b", 0, 0, 0.5]]}}, "values": {"formation_energy_eV_per_atom": -0.023, "energy_above_hull_meV_per_atom": 46, "cohesive_energy_eV_per_atom": 2.94, "band_gap_eV": 0.0, "states_at_fermi_level_per_eV_per_atom": 0.96, "unenhanced_sommerfeld_coefficient_mJ_per_K2_per_mol_of_atoms": 2.27, "density_g_per_cm3": 3.93, "volume_Å3_per_atom": 36.18, "magnetic_order": "antiferromagnetic", "kind_of_order_is_decided_in_this_method": true, "net_moment_μB_per_formula_unit": 0.0, "dimensions_of_bonding": 3, "is_polar": false, "nearest_neighbours_Å": {"La–Mg": 3.42, "Ca–La": 3.83}, "neighbours": {"Ca": "8 La at 3.83 Å and 4 Ca at 4.05 Å", "La": "4 Mg at 3.42 Å, 5 La (1 at 3.73 and 4 at 4.05 Å) and 4 Ca at 3.83 Å", "Mg": "8 La at 3.42 Å [cube]"}, "lowest_mixture_of_other_formulas": [{"formula": "La4Mg", "space_group": "I4/mmm", "share_of_atoms": 0.536, "formation_energy_eV_per_atom": -0.065, "structure_is_from": "the Materials Project"}, {"formula": "CaLaMg2", "space_group": "Fm-3m", "share_of_atoms": 0.286, "formation_energy_eV_per_atom": -0.12, "structure_is_from": "the Materials Project"}, {"formula": "Ca", "share_of_atoms": 0.179}], "energy_above_that_mixture_meV_per_atom": 46}, "notes_on_the_results": {"notes": ["DFT reaches this structure both by itself and after a learned potential has taken the relaxation's first steps. No distortion of lower symmetry was looked for, except any that an order of spins or orbitals brings, so the crystal may be unstable against one.", "Only some starts reach its moments, and DFT often gives such a metal moments that the real one lacks, so this one's may not be real."]}, "run_times": {"relaxation_and_ground_state": ["The learned potential PET-MAD, first guess at the structure, which DFT may not use (4 atoms): 11 s on 4 vCPUs (AMD EPYC).", "r²SCAN single point, 18 runs: from 8 s (4 atoms, 216 k-points, light settings) to 34 s (8 atoms, 108 k-points, spin-polarised, light settings) on 4 vCPUs (Intel Xeon), summing to 6.3 min.", "r²SCAN relaxation, 3 runs (4 atoms): from 10 s (100 k-points, 3 steps) to 80 s (294 k-points, spin-polarised, 9 steps) on 4 vCPUs (Intel Xeon), summing to 1.9 min.", "r²SCAN relaxation, 6 runs (spin-polarised): from 30 s (4 atoms, 1,600 k-points, 6 steps) to 1.9 min (8 atoms, 800 k-points, 5 steps) on 16 vCPUs, summing to 7.1 min.", "r²SCAN single point with band energies (8 atoms, 800 k-points, bands at 154 k-points, spin-polarised): 84 s on 16 vCPUs (Intel Xeon).", "Together these used 2.8 vCPU-hours."]}}